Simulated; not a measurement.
{"formula": "Ba2AgIn3Ge4", "space_group": "P-4m2", "property": "plasma frequency and Fermi velocity", "method": {"name": "r²SCAN", "program": "The DFT code and BoltzTraP2 26.3.1", "known_error": "In our tests on 28 metals, its plasma frequencies missed the measured ones by 13% in the median and were mostly too high, most of all in the magnets Fe and FeSn, at 1.7 and 2.6 times the measured."}, "notes": ["BoltzTraP2 interpolated the bands from 196 irreducible k-points. The sums over the Fermi surface are at 300 K, without spin–orbit coupling. The plasma frequency is Drude's, unscreened. All electrons are taken to have one mean free path λ, which isn't calculated. Correlations that make electrons heavier are left out."], "structure": {"cell": {"a": 4.898, "c": 10.808}, "sites": [["Ba", "2g", 0, 0.5, 0.25], ["Ag", "1a", 0, 0, 0], ["In", "1b", 0.5, 0.5, 0], ["In", "2g", 0, 0.5, 0.6243], ["Ge", "1c", 0.5, 0.5, 0.5], ["Ge", "1d", 0, 0, 0.5], ["Ge", "2g", 0, 0.5, 0.873]], "relaxed_in": "r²SCAN", "starting_structure": "a calculated one from the Alexandria database"}, "values": {"plasma_frequency_eV": 4.08, "rms_fermi_velocity_1e5_m_per_s": 6.86, "resistivity_times_mean_free_path_1e-16_ohm_m2": 25.8, "lowest_plasma_frequency_eV": 1.35, "highest_plasma_frequency_eV": 4.9, "resistivity_times_mean_free_path_along_best_axis_1e-16_ohm_m2": 18.7, "resistivity_times_mean_free_path_along_worst_axis_1e-16_ohm_m2": 104}, "ground_state": {"method": "r²SCAN", "program": "dft", "energy_above_hull_meV_per_atom": 64, "magnetic_order": "none"}, "notes_on_the_results": {"notes": ["The plasma frequency is 4.90 eV in the ab plane and 1.35 along c, with a root mean square of 4.08. On their own k-mesh, these sums have 0.35 states per eV and atom at the Fermi level.", "The resistivity times λ is 18.7 × 10⁻¹⁶ Ω m² in the ab plane and 104 along c, with a harmonic mean of 25.8."]}, "run_times": {"this_property": ["r²SCAN single point with band energies (10 atoms, 192 k-points, bands at 40 k-points): 35 s on 4 vCPUs (Intel Xeon).", "r²SCAN single point with band energies, 4 runs (10 atoms, 192 k-points): from 24 s (bands at 196 k-points) to 72 s (bands at 320 k-points) on 16 vCPUs, summing to 2.9 min.", "BoltzTraP2, band interpolation and Boltzmann transport, 3 runs (10 atoms): from 6 s (6 bands, 90 irreducible k-points) to 7 s (6 bands, 40 irreducible k-points) on 4 vCPUs (Intel Xeon), summing to 19 s.", "Together these used 49 vCPU-minutes."]}}